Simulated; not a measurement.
{"reaction": "GaF → Ga + F", "what": "Loss of F from gallium monofluoride as a radical, in the gas", "about": "Each species is calculated as one uncharged molecule in vacuum, in its lowest form found, whatever its form in a real solid, liquid or vapour. Molecules are chosen to fill series, and some have never been made.", "series": ["Loss of F from MF as a radical, in the gas", "Loss of X from GaX as a radical, in the gas", "Loss of F from GaFₙ as a radical, in the gas"], "method": {"program": "The DFT code, in Gaussian basis sets, with all electrons and scalar relativity (X2C).", "structures": "Shapes, conformers and spins were searched with the learned potential OrbMol-v2. The lowest few of each spin were then relaxed in PBE0-D3(BJ), which also gave the harmonic vibrations. That used x2c-TZVPPall on C and H, and the energies' basis on other atoms.", "energies": "Single points on those structures, each with a search for lower electronic states, in x2c-TZVPPall (quadruple zeta from K on) with added diffuse functions, and with no counterpoise correction. Open shells are unrestricted, and so is a singlet where that lowers it. Each species has the spin that is lowest in ωB97M-V, which is the main method. ωB97M(2) is a double hybrid.", "CCSD(T)": "On restricted Hartree–Fock orbitals, in x2c-TZVPPall, plus MP2's change on going to x2c-QZVPPall with added diffuse functions. Hf to Hg instead have cc-pwCVTZ-PP and cc-pwCVQZ-PP, with core potentials. The valence is correlated, with any shells just under it, and the rest is frozen. It isn't extrapolated to a complete basis.", "thermal_terms": "An ideal gas at 1 bar, of rigid rotors with PBE0-D3(BJ)'s unscaled harmonic vibrations. The entropy of modes under about 100 cm⁻¹ is damped by Grimme's formula. Only one conformer counts, so entropies and free energies of floppy molecules are rough. All the methods share these terms, and the spin–orbit shift.", "charges_and_bond_orders": "Intrinsic charges and spin populations come from the DFT code's own form of intrinsic atomic orbitals, and bond orders are Wiberg–Mayer indices in similar orbitals.", "spin_orbit_coupling": "Only degenerate radicals' first-order lowering is counted, from their PBE0 orbitals, or for a free atom from the DFT code's built-in PBE atom."}, "check_against_measurements": "This reaction counts as unchecked, as the check had too few cases like it. On 36 measured main-group bond enthalpies (nearly all to H, halogens or alkyls, and none of them to Ga or In), ωB97M-V is off by a mean of 10 kJ/mol (3.1%), and passes the marks that were set beforehand.", "check_of_the_search": "Of 139 random reactions that were searched again, with 2.5 times the effort and other random starts, 0 of 263 species and 2 of 32 saddles came out over 4 kJ/mol lower. The largest fall in a barrier was 41 kJ/mol (13%). The reaction enthalpies moved by a mean of 0.1 kJ/mol (0.04%). That leaves out 1 whose repeat hadn't ended.", "products_less_reactants": {"enthalpy_at_298_K_kJ_per_mol": {"ωB97M-V": 578.2, "PBE0-D3(BJ)": 565.5, "r²SCAN-D4": 581.1, "ωB97M(2)": 581.3, "CCSD(T)": 575.9}, "agreement": "The 5 values agree on its sign. They span 16 kJ/mol, or 3% of ωB97M-V's.", "its_parts_kJ_per_mol": {"ωB97M-V electronic energy": 586.8, "spin–orbit shift": -8.8, "PBE0-D3(BJ) zero-point energy": -3.6, "heating to 298 K": 3.9}, "PBE0-D3(BJ)_entropy_at_298_K_J_per_mol_K": 100, "ωB97M-V_Gibbs_energy_at_1_bar_kJ_per_mol": {"298 K": 549, "500 K": 528, "700 K": 506}, "D3(BJ)_dispersion's_part_of_PBE0's_value_kJ_per_mol": 1.1}, "the_broken_bond_in_PBE0-D3(BJ)": {"ligand": "F", "distances_Å": {"Ga–F": 1.783}, "bond_order": 0.75, "relaxed_force_constant_N_per_m": 327, "ligand's_intrinsic_charge_e": -0.59, "ligand's_Bader_charge_e": -0.77, "electronic_energy_to_part_the_unrelaxed_fragments_kJ_per_mol": 573, "their_relaxation_afterwards_kJ_per_mol": {"the rest": 0, "the ligand": 0}}, "ceilings_on_the_rate": {"method": "A rough ceiling, as no path was searched: the equilibrium constant, times the rate at which the two products would rejoin if every collision of hard spheres 5 Å across did so, and at most kT/h. A barrier to rejoining, a change of spin or the need to line up makes the real rate lower, perhaps by powers of ten. It's the forward rate alone, in the high-pressure limit, so a small molecule at a reactor's pressure can be far slower, and a surface far faster. The rates aren't checked against measurements, and an error of 10 kJ/mol changes one 8-fold at 300 °C. The methods share their entropies, whose error can be tenfold too, and isn't in the spread.", "200 °C": {"log10_of_the_rate_per_s": {"ωB97M-V": -48.6, "PBE0-D3(BJ)": -47.2, "r²SCAN-D4": -48.9, "ωB97M(2)": -48.9, "CCSD(T)": -48.3}, "spread_across_methods_in_powers_of_ten": 1.8, "in_ωB97M-V": {"set_by": "the products' parting", "ΔH_kJ_per_mol": 581, "log10_of_the_prefactor_of_exp(−ΔH/RT)_per_s": 15.5}}, "300 °C": {"log10_of_the_rate_per_s": {"ωB97M-V": -37.4, "PBE0-D3(BJ)": -36.3, "r²SCAN-D4": -37.7, "ωB97M(2)": -37.7, "CCSD(T)": -37.2}, "spread_across_methods_in_powers_of_ten": 1.4, "in_ωB97M-V": {"set_by": "the products' parting", "ΔH_kJ_per_mol": 582, "log10_of_the_prefactor_of_exp(−ΔH/RT)_per_s": 15.6}}, "400 °C": {"log10_of_the_rate_per_s": {"ωB97M-V": -29.6, "PBE0-D3(BJ)": -28.6, "r²SCAN-D4": -29.8, "ωB97M(2)": -29.8, "CCSD(T)": -29.4}, "spread_across_methods_in_powers_of_ten": 1.2, "in_ωB97M-V": {"set_by": "the products' parting", "ΔH_kJ_per_mol": 583, "log10_of_the_prefactor_of_exp(−ΔH/RT)_per_s": 15.7}}}, "species": [{"species": "GaF", "name": "gallium monofluoride", "formula": "FGa", "spin": "singlet", "spins_tried": ["singlet", "triplet"], "starts_relaxed": {"by the learned potential": 14, "by DFT, until clearly higher": 2}, "in_PBE0-D3(BJ)": {"bonds_to_the_centre": [{"ligand": "F", "count": 1, "distances_Å": {"Ga–F": 1.783}, "bond_order": 0.75, "relaxed_force_constant_N_per_m": 327, "ligand's_intrinsic_charge_e": -0.59}], "centre's_charge_e": {"intrinsic": 0.59, "Bader": 0.77}, "dipole_moment_D": 2.36, "highest_filled_level_eV": -7.95, "orbital_gap_eV": 6.53, "zero_point_energy_kJ_per_mol": 3.6, "entropy_at_298_K_J_per_mol_K": 228, "strongest_harmonic_infrared_bands_[cm⁻¹,km/mol]": [[610, 129]], "atoms_Å": "Ga 0.000 0.000 0.000; F -0.144 -1.526 0.911"}}, {"species": "Ga", "name": "gallium atom", "formula": "Ga", "spin": "doublet", "⟨S²⟩_in_ωB97M-V": 0.753, "spins_tried": ["doublet", "quartet"], "in_PBE0-D3(BJ)": {"centre's_intrinsic_spin_population": 1.0, "dipole_moment_D": 0.0, "highest_filled_level_eV": -3.76, "orbital_gap_eV": 1.87, "zero_point_energy_kJ_per_mol": 0.0, "entropy_at_298_K_J_per_mol_K": 169, "atoms_Å": "Ga 0.000 0.000 0.000"}}, {"species": "F", "name": "fluorine atom", "formula": "F", "smiles": "[F]", "spin": "doublet", "⟨S²⟩_in_ωB97M-V": 0.752}], "run_times": ["search over shapes, conformers and spins, with the learned potential OrbMol-v2 (2 atoms): 9 s on 4 vCPUs (Intel Xeon).", "PBE0-D3(BJ) relaxations and vibrations, in the DFT code, 3 runs (1 to 2 atoms): 4 to 28 s each on 4 vCPUs (AMD EPYC).", "single points in four functionals, with PBE0's charges and bond orders, in the DFT code, 3 runs (1 to 2 atoms): 3 to 15 s each on 4 vCPUs (AMD EPYC).", "CCSD(T) in a triple-zeta basis, and MP2 in a quadruple-zeta one, in the DFT code, 3 runs (1 to 2 atoms): 4 to 7 s each on 4 vCPUs (AMD EPYC).", "PBE0-D3(BJ) single points of the two unrelaxed fragments, in the DFT code (1 atoms): 7 s on 4 vCPUs (AMD EPYC)."]}